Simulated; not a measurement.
{"formula": "Fr2Sn(NH2)6", "space_group": "P-3", "property": "electric field gradients and quadrupole couplings", "method": {"name": "r²SCAN", "program": "dft", "known_error": "In our tests on 74 crystals, 83 quadrupole couplings of various elements lay typically 10% from the measured ones, and within 25% four times in five, though small ones can be far off."}, "notes": ["The gradients are for atoms at rest. Vzz is the tensor's principal value of largest size. A coupling is the size of eQVzz/h, for the isotope's tabulated quadrupole moment Q (Stone, IAEA, INDC(NDS)-0833, 2021). A site's number counts its element's sites in the structure's order.", "Spin–orbit coupling is left out, which can move the gradients at and beside Sn. In our tests it moved some heavy elements' by next to nothing, and Bi's in Bi₂Se₃ by over half.", "We haven't compared a gradient at Fr with measurement, so the known error doesn't cover it.", "Our tests had no ²H, and no ¹⁴N in a molecule. Where water or a CH₃, NH₃ or NH₄ group turns, a measured coupling is an average, and can be far smaller.", "The remaining notes are on the crystal's structure and ground state.", "Nearly all the compounds of Fr from which the hull is built are copies of like elements' compounds, so a missing competing phase is likelier than usual.", "The gap in r²SCAN is typically 20 to 30% too narrow, by our tests."], "caution": "The crystal's structure or ground state is in some doubt; see the notes after the results.", "structure": {"cell": {"a": 7.18, "c": 5.682}, "sites": [["Fr", "2d", "1/3", "2/3", 0.2331], ["Sn", "1a", 0, 0, 0], ["N", "6g", 0.0961, 0.2886, 0.7869], ["H", "6g", 0.1884, 0.9444, 0.616], ["H", "6g", 0.1208, 0.7405, 0.7856]], "relaxed_in": "r²SCAN", "starting_structure": "a guess, made by putting other elements into another crystal's structure, with its cell estimated from like compounds, by learned potentials and a fit to DFT's volumes"}, "values": {"sites": {"Fr": {"Vzz_1e21_V_per_m2": 14.3, "asymmetry": 0.0}, "Sn": {"Vzz_1e21_V_per_m2": -1.55, "asymmetry": 0.0}, "N": {"Vzz_1e21_V_per_m2": -6.65, "asymmetry": 0.65, "Vzz_axis": "at 77° to the line to its nearest atom, an H", "isotope": "14N", "quadrupole_coupling_size_MHz": 3.28, "highest_NQR_line_MHz": 3.0}, "H1": {"Vzz_1e21_V_per_m2": 3.79, "asymmetry": 0.11, "isotope": "2H", "quadrupole_coupling_size_MHz": 0.262, "highest_NQR_line_MHz": 0.204}, "H2": {"Vzz_1e21_V_per_m2": 3.81, "asymmetry": 0.1, "isotope": "2H", "quadrupole_coupling_size_MHz": 0.263, "highest_NQR_line_MHz": 0.204}}}, "ground_state": {"method": "r²SCAN", "program": "dft", "energy_above_hull_meV_per_atom": 0, "magnetic_order": "none"}, "notes_on_the_results": {"notes": ["By Löwdin's projections, N's p orbital along the axis of Vzz holds 1.76 electrons, and the two across it 1.35 each on average. These counts move charge from anions to cations, so they compare only between sites with like neighbours, and to about 0.03 electron. In our tests such counts followed large changes of a gradient, but not always those of about 10%.", "The remaining notes are on the crystal's structure and ground state.", "The crystal's relaxation moved far from the starting structure."]}, "run_times": {"this_property": ["r²SCAN single point with electric field gradients (21 atoms, 162 k-points): 13 s on 16 vCPUs (Intel Xeon).", "r²SCAN single point (21 atoms, 162 k-points): 10 s on 16 vCPUs (Intel Xeon).", "Together these used 6.1 vCPU-minutes."]}}